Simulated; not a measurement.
{"formula": "LaIn2Bi2", "space_group": "Cmcm", "property": "Bader charges", "method": {"name": "r²SCAN+rVV10, with Bader's analysis of the density", "program": "our DFT code", "known_error": "In our tests on over 100 crystals, our DFT code's and VASP's mean charges of an element differed by 0.01 e in the median, and by about 0.3 e at most, in perchlorates, where our DFT code's match a calculation with all the electrons."}, "notes": ["Sites are numbered by element in the order of the structure's list, and are given only where an element's atoms differ by 0.05 e or more.", "A Bader charge is not an oxidation state: in a salt it's usually smaller, and in an alloy it also counts how the atoms share the space.", "Our own script averages the atoms' charges, and gives any maximum of the density on a bond between two like atoms of a non-metal or metalloid to those atoms.", "Electrons between the atoms, as in an electride, count as an atom's unless the density has a maximum there.", "The values leave out spin–orbit coupling."], "structure": {"cell": {"a": 4.678, "b": 27.748, "c": 4.55}, "sites": [["La", "4c", 0, 0.1559, 0.25], ["In", "4c", 0, 0.5442, 0.25], ["In", "4c", 0, 0.957, 0.25], ["Bi", "4c", 0, 0.3679, 0.25], ["Bi", "4c", 0, 0.7498, 0.25]], "relaxed_in": "r²SCAN+rVV10", "starting_structure": "a calculated one from the Alexandria database"}, "values": {"mean_charges_e": {"La": 1.42, "In": -0.01, "Bi": -0.71}, "charges_of_unlike_sites_e": {"Bi1": -0.88, "Bi2": -0.53}, "mean_basin_volumes_Å3": {"La": 24.3, "In": 26.8, "Bi": 34.9}}, "ground_state": {"method": "r²SCAN+rVV10", "program": "our DFT code", "energy_above_hull_meV_per_atom": 23, "magnetic_order": "none"}, "run_times": {"this_property": ["Our DFT code, r²SCAN+rVV10 single point with Bader charges (10 atoms, 288 k-points): 17 s on 16 vCPUs (AMD EPYC)."]}}